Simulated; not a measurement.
{"material": "I4/mmm Bi₂O₂Se(112) on P4₂/n Ag₄SiO₄(111)", "family": "junctions of semiconductors and insulators", "design": {"substrate": "Ag4SiO4", "film": "Bi2O2Se", "fit": 1}, "method": "One abrupt interface between two stoichiometric slabs in vacuum, at 0 K, with the film strained to the substrate. Indices are on the axes of each space group's standard setting. Each crystal was relaxed beforehand in r²SCAN+rVV10 in VASP. The learned potential PET-MAD ranked its faces and endings, and with D3 chose the arrangement, and but for magnetic metals and some other magnets set the film's thinning and inner displacements and each slab's far face, which DFT holds as they are. r²SCAN+rVV10 in our DFT code (PAW, 480 eV, dipole correction) relaxed up to 6 Å on each side of the interface, and the same atoms of each slab alone, for up to three pairs of endings. The values are those of the pair with the highest work of separation less the cost of its two cuts, which is the potential's. Band edges are those of the unstrained bulk crystals in HSE06, plus any spin–orbit shift, lined up by the atoms' potentials in each slab's middle, and followed to the interface along any field there. The spin–orbit shifts of Bi₂O₂Se are HSE06's own, on that build. They're how far the whole zone's edges move, against the mean potential, when the coupling is turned on. The spin–orbit shifts of Ag₄SiO₄ are from r²SCAN in VASP.", "check_against_measurements": {"summary": "The valence offsets were compared with published measurements on 103 pairs, whatever face was measured, and the conduction offsets on 40, many of them derived from measured gaps. They were 0.91 and 0.93 eV off (root mean square). Half of the valence offsets were within 0.38 eV, but 19 missed by over 1 eV, and the worst by 3.9 eV. Sorted afterwards, those with a face that is said to be made neutral by a partly filled plane, or with a warning of a field, did no better than predicting no change, and those with a gap of over 6 eV were about 1.2 eV off. The work and the dipole are unchecked. About a fifth of the library was added after this comparison: most of its magnets, ordered alloys and semimetals, every crystal of over 24 atoms, and those with Pr, Nd or a noble gas.", "properties": {"valence offset": {"bar": "missed, with a mean error in a change of 0.92 eV, against a bar of 0.35 and 1.76 for predicting no change", "least_change_taken_as_resolved": "0.95 eV"}, "conduction offset": {"bar": "missed, with a mean error in a change of 0.70 eV, against a bar of 0.35 and 1.42 for predicting no change", "least_change_taken_as_resolved": "0.95 eV"}}}, "known_limit": "Our DFT code often warns that a k-mesh, which is shifted off Γ, lacks the crystal's symmetry. For 107 bulk crystals with that warning, the HSE06 gaps were within 0.1 eV of VASP's. Its effect on the slabs is untested.", "warnings": ["Nothing tests how far the two crystals would react in time, or whether this interface could be grown. Other faces, endings or oxygen contents can give very different values."], "caution": "Some of these results are doubtful; see the notes after them.", "substrate": {"formula": "Ag4SiO4", "space_group": "P4_2/n", "lattice_lengths_A": [7.396, 7.396, 4.676], "face": "(111)", "cells_in_the_ending": 1, "outer_planes_before_relaxing": "O, AgO at 0.6 Å, AgSiO at 1.0 Å, AgO at 1.4 Å", "on_the_relaxed_bare_face": "each element's outermost atom lies at a depth of 0.0 Å for O, 0.4 Å for Ag and 0.9 Å for Si", "hse06_gap_eV": 1.8, "r2scan_rvv10_gap_without_spin_orbit_coupling_eV": 0.93, "spin_orbit_coupling_included": true, "bare_ionisation_energy_eV": 6.45, "bare_electron_affinity_eV": 4.65}, "film": {"formula": "Bi2O2Se", "space_group": "I4/mmm", "lattice_lengths_A": [3.884, 3.884, 12.224], "face": "(112)", "cells_in_the_ending": 1, "outer_planes_before_relaxing": "Bi, O₂Se at 0.7 Å, Bi at 1.5 Å, Bi at 2.5 Å", "on_the_relaxed_bare_face": "each element's outermost atom lies at a depth of 0.0 Å for Bi, 0.3 Å for Se and 0.4 Å for O", "note": "The lattice lengths are the unstrained crystal's, and the bare levels the strained film's.", "hse06_gap_eV": 0.86, "r2scan_rvv10_gap_without_spin_orbit_coupling_eV": 0.85, "spin_orbit_coupling_included": true, "bare_ionisation_energy_eV": 5.24, "bare_electron_affinity_eV": 4.38}, "fit": "2 cells of Bi₂O₂Se(112) on 1 of Ag₄SiO₄(111), with [3-1-1] along [01-1], in 73.4 Å² and 216 atoms; the film is strained by +4.7% and −4.8% in the plane and +0.4% along its normal", "values": {"valence_offset_eV": 0.2, "conduction_offset_eV": -0.74, "work_of_separation_J_per_m2": 1.03, "shortest_distance_across_A": 2.19, "interface_dipole_eV": -0.99, "alignment": "straddling (type I), with the lower conduction edge in Bi₂O₂Se and the higher valence edge in Bi₂O₂Se"}, "standard_errors": {}, "definitions": {"valence_offset_eV": "The film's valence edge less the substrate's.", "conduction_offset_eV": "The film's conduction edge less the substrate's.", "work_of_separation_J_per_m2": "The energy to part the interface into two relaxed slabs, with the film still strained.", "shortest_distance_across_A": "The shortest distance between an atom of the substrate and one of the film.", "interface_dipole_eV": "How far joining raises the film's levels against the substrate's, from where a common vacuum level puts them."}, "search": ["the learned potential PET-MAD, with D3's dispersion, relaxed 32 placings, and has a work of separation of 1.06 J/m² for this one", "Ag₄SiO₄ ends, before relaxing and in one cell of its face, in O, AgO at 0.6 Å, AgSiO at 1.0 Å, AgO at 1.4 Å", "Bi₂O₂Se ends, before relaxing and in one cell of its face, in Bi, O₂Se at 0.7 Å, Bi at 1.5 Å, Bi at 2.5 Å"], "other_endings": [], "bonding": "shortest distance across 2.19 Å (Bi–O, the film's atom first); contacts within 1.17 times their covalent radii and 0.7 Å of both atoms' shortest: Bi–O 4.1 per nm² at 2.19–2.48 Å, O–Ag 1.4 per nm² at 2.41 Å, Se–Ag 6.8 per nm² at 2.60–2.77 Å", "structure": {"cell_A": [[8.75, 0.0, 0.0], [-2.499, 8.386, 0.0], [0.0, 0.0, 60.48]], "symbols": "O Ag O O Ag Si O Ag Ag Ag Ag O Si Ag O O Ag O O Ag O O Ag Si O Ag Ag Ag Ag O Si Ag O O Ag O O Ag O O Ag Si O Ag Ag Ag Ag O Si Ag O O Ag O O Ag O O Ag Si O Ag Ag Ag Ag O Si Ag O O Ag O O Ag O O Ag Si O Ag Ag Ag Ag O Si Ag O O Ag O O Ag O O Ag Si O Ag Ag Ag Ag O Si Ag O O Ag O O Ag O O Ag Si O Ag Ag Ag Ag O Si Ag O O Ag O Bi O O Se Bi Bi O O Se Bi Bi O O Se Bi Bi O O Se Bi Bi O O Se Bi Bi O O Se Bi Bi O O Se Bi Bi O O Se Bi Bi O O Se Bi Bi O O Se Bi Bi O O Se Bi Bi O O Se Bi Bi O O Se Bi Bi O O Se Bi Bi O O Se Bi Bi O O Se Bi Bi O O Se Bi Bi O O Se Bi", "substrate_atoms": 126, "positions_from_the_learned_potential_A": [[5.31, 0.78, 7.07], [3.44, 0.18, 7.51], [7.31, 2.5, 7.68], [4.78, 3.38, 7.68], [0.13, 1.17, 7.91], [5.73, 2.07, 7.95], [-0.98, 8.0, 8.04], [2.67, 2.81, 8.16], [5.3, 5.15, 8.71], [-0.76, 4.13, 8.79], [2.08, 6.8, 9.38], [5.64, 1.65, 9.57], [-1.17, 7.32, 9.54], [4.44, 8.33, 9.84], [-0.21, 5.98, 9.63], [6.02, 6.89, 9.75], [3.79, 0.92, 10.37], [2.54, 3.1, 10.36], [1.82, 0.02, 10.66], [0.64, 2.37, 10.88], [4.68, 4.58, 11.11], [2.21, 5.55, 11.26], [6.28, 3.21, 11.34], [3.11, 4.21, 11.41], [7.61, 1.56, 11.65], [-0.22, 5.24, 11.72], [2.69, 7.34, 12.27], [5.46, 6.19, 12.25], [-0.36, 8.21, 12.77], [3.04, 3.58, 12.92], [7.5, 0.93, 13.15], [4.32, 1.89, 13.23], [5.91, 7.97, 13.28], [5.94, 0.55, 13.48], [1.3, 2.72, 13.76], [0.06, 4.94, 13.84], [8.06, 2.05, 14.2], [6.82, 4.27, 14.28], [2.18, 6.44, 14.56], [-0.29, 7.41, 14.76], [3.8, 5.1, 14.81], [0.62, 6.06, 14.89], [5.08, 3.41, 15.12], [5.98, 7.17, 15.27], [2.66, 0.85, 15.73], [2.97, 8.0, 15.79], [-0.36, 1.69, 16.26], [0.54, 5.44, 16.41], [5.0, 2.8, 16.64], [1.82, 3.75, 16.72], [5.91, 1.44, 16.77], [3.44, 2.42, 16.97], [-1.2, 4.59, 17.25], [6.31, 6.8, 17.33], [5.56, 3.92, 17.69], [4.32, 6.13, 17.77], [-0.32, 8.3, 18.05], [8.46, 0.89, 18.25], [1.3, 6.97, 18.29], [-1.88, 7.92, 18.38], [2.58, 5.27, 18.61], [5.98, 0.65, 18.75], [0.16, 2.72, 19.22], [2.97, 1.48, 19.28], [5.89, 3.55, 19.75], [-1.96, 7.31, 19.89], [2.5, 4.66, 20.12], [-0.68, 5.62, 20.21], [3.41, 3.31, 20.26], [0.94, 4.28, 20.45], [5.05, 6.45, 20.73], [6.31, 0.28, 20.81], [3.07, 5.78, 21.17], [1.82, 8.0, 21.25], [-0.32, 1.78, 21.53], [5.96, 2.75, 21.73], [1.3, 0.44, 21.78], [6.87, 1.4, 21.86], [0.08, 7.14, 22.09], [3.49, 2.51, 22.24], [6.41, 4.58, 22.71], [0.47, 3.34, 22.77], [3.39, 5.41, 23.23], [6.8, 0.78, 23.38], [-0.0, 6.52, 23.61], [5.57, 7.48, 23.69], [0.91, 5.17, 23.74], [-1.56, 6.14, 23.94], [2.55, 8.31, 24.22], [3.81, 2.14, 24.3], [0.57, 7.64, 24.66], [1.82, 1.47, 24.74], [5.93, 3.64, 25.02], [3.46, 4.61, 25.22], [7.56, 2.31, 25.27], [4.38, 3.26, 25.35], [0.08, 0.61, 25.58], [0.99, 4.37, 25.73], [3.92, 6.41, 26.28], [6.69, 5.23, 26.22], [0.87, 7.21, 26.73], [4.28, 2.6, 26.84], [-2.46, 8.38, 27.09], [5.63, 0.96, 27.13], [-1.55, 7.04, 27.16], [4.74, 8.01, 27.48], [2.54, 1.73, 27.61], [1.46, 4.01, 27.84], [0.63, 1.07, 28.18], [-0.52, 3.36, 28.22], [3.35, 5.76, 28.7], [0.78, 6.38, 28.78], [4.88, 4.31, 28.54], [1.87, 5.15, 28.95], [6.33, 2.73, 28.78], [-1.63, 5.92, 29.13], [1.58, 8.11, 29.52], [4.64, 7.28, 29.87], [1.26, 0.16, 30.1], [1.75, 4.53, 30.47], [6.16, 2.19, 30.32], [3.0, 2.65, 30.41], [7.49, 1.3, 30.65], [4.77, 1.36, 30.44], [-0.5, 4.59, 31.21], [6.0, 3.46, 31.32], [3.59, 4.96, 53.41], [-1.4, 7.08, 53.04], [2.63, 0.74, 53.05], [0.8, 3.76, 53.07], [0.71, 7.1, 52.51], [6.18, 6.28, 51.38], [1.23, 8.32, 50.68], [-0.32, 6.24, 50.68], [3.25, 5.2, 50.68], [0.28, 4.15, 50.04], [-0.01, 7.62, 48.84], [0.64, 5.53, 48.15], [2.2, 7.61, 48.15], [2.67, 2.37, 48.15], [2.83, 5.52, 47.45], [-0.62, 4.82, 46.33], [3.14, 6.92, 45.63], [1.58, 4.81, 45.64], [-0.45, 7.96, 45.64], [2.22, 2.72, 44.93], [1.88, 6.22, 43.82], [2.53, 4.12, 43.12], [4.09, 6.21, 43.12], [-1.07, 5.16, 43.13], [-0.9, 8.31, 42.42], [1.27, 3.41, 41.3], [5.03, 5.51, 40.6], [3.47, 3.4, 40.61], [1.44, 6.55, 40.61], [-1.52, 5.51, 39.9], [3.77, 4.81, 38.79], [-1.21, 6.9, 38.09], [2.85, 0.6, 38.09], [0.82, 3.75, 38.1], [0.99, 6.92, 37.4], [6.36, 6.12, 36.29], [1.3, 8.3, 35.58], [-0.22, 6.19, 35.53], [3.45, 5.12, 35.48], [0.4, 4.02, 34.93], [0.29, 7.49, 33.72], [0.82, 5.38, 33.15], [2.39, 7.43, 33.2], [6.52, 6.68, 31.64], [2.84, 5.35, 32.55], [0.46, 0.76, 53.41], [4.23, 2.89, 53.04], [5.75, 4.93, 53.05], [3.93, 7.96, 53.07], [6.34, 2.91, 52.51], [3.05, 2.09, 51.38], [6.86, 4.13, 50.68], [5.31, 2.05, 50.68], [0.13, 1.0, 50.68], [3.41, 8.35, 50.04], [5.62, 3.43, 48.84], [6.26, 1.33, 48.15], [-0.93, 3.42, 48.15], [5.79, 6.57, 48.15], [-0.29, 1.33, 47.45], [5.0, 0.63, 46.33], [0.02, 2.72, 45.63], [7.2, 0.62, 45.64], [5.17, 3.76, 45.64], [5.34, 6.91, 44.93], [7.51, 2.02, 43.82], [5.65, 8.31, 43.12], [0.96, 2.01, 43.12], [4.56, 0.96, 43.13], [4.72, 4.11, 42.42], [4.39, 7.61, 41.3], [1.91, 1.32, 40.6], [-2.16, 7.6, 40.61], [7.06, 2.36, 40.61], [4.11, 1.31, 39.9], [0.65, 0.61, 38.79], [4.42, 2.71, 38.09], [5.98, 4.8, 38.09], [3.95, 7.94, 38.1], [6.6, 2.68, 37.37], [3.2, 2.03, 36.23], [7.01, 4.08, 35.65], [5.36, 1.97, 35.64], [0.26, 0.84, 35.58], [3.5, 8.29, 34.95], [5.8, 3.26, 33.5], [6.42, 1.22, 33.26], [-0.75, 3.29, 33.2], [2.72, 2.39, 33.12], [-0.26, 1.25, 32.6]], "relaxed_positions_A": [[5.31, 0.78, 7.07], [3.44, 0.18, 7.51], [7.31, 2.5, 7.68], [4.78, 3.38, 7.68], [0.13, 1.17, 7.91], [5.73, 2.07, 7.95], [-0.98, 8.0, 8.04], [2.67, 2.81, 8.16], [5.3, 5.15, 8.71], [-0.76, 4.13, 8.79], [2.08, 6.8, 9.38], [5.64, 1.65, 9.57], [-1.17, 7.32, 9.54], [4.44, 8.33, 9.84], [-0.21, 5.98, 9.63], [6.02, 6.89, 9.75], [3.79, 0.92, 10.37], [2.54, 3.1, 10.36], [1.82, 0.02, 10.66], [0.64, 2.37, 10.88], [4.68, 4.58, 11.11], [2.21, 5.55, 11.26], [6.28, 3.21, 11.34], [3.11, 4.21, 11.41], [7.61, 1.56, 11.65], [-0.22, 5.24, 11.72], [2.69, 7.34, 12.27], [5.46, 6.19, 12.25], [-0.36, 8.21, 12.77], [3.04, 3.58, 12.92], [7.5, 0.93, 13.15], [4.32, 1.89, 13.23], [5.91, 7.97, 13.28], [5.94, 0.55, 13.48], [1.3, 2.72, 13.76], [0.06, 4.94, 13.84], [8.06, 2.05, 14.2], [6.82, 4.27, 14.28], [2.18, 6.44, 14.56], [-0.29, 7.41, 14.76], [3.8, 5.1, 14.81], [0.62, 6.06, 14.89], [5.08, 3.41, 15.12], [5.98, 7.17, 15.27], [2.66, 0.85, 15.73], [2.97, 8.0, 15.79], [-0.36, 1.69, 16.26], [0.54, 5.44, 16.41], [5.0, 2.8, 16.64], [1.82, 3.75, 16.72], [5.91, 1.44, 16.77], [3.44, 2.42, 16.97], [-1.2, 4.59, 17.25], [6.31, 6.8, 17.33], [5.56, 3.92, 17.69], [4.32, 6.13, 17.77], [-0.32, 8.3, 18.05], [8.46, 0.89, 18.25], [1.3, 6.97, 18.29], [-1.88, 7.92, 18.38], [2.58, 5.27, 18.61], [5.98, 0.65, 18.75], [0.16, 2.72, 19.22], [2.97, 1.48, 19.28], [5.89, 3.55, 19.75], [-1.96, 7.31, 19.89], [2.5, 4.66, 20.12], [-0.68, 5.62, 20.21], [3.41, 3.31, 20.26], [0.94, 4.28, 20.45], [5.05, 6.45, 20.73], [6.31, 0.28, 20.81], [3.07, 5.78, 21.17], [1.82, 8.0, 21.25], [-0.32, 1.78, 21.53], [5.96, 2.75, 21.73], [1.3, 0.44, 21.78], [6.87, 1.4, 21.86], [0.08, 7.14, 22.09], [3.49, 2.51, 22.24], [6.41, 4.58, 22.71], [0.47, 3.34, 22.77], [3.39, 5.41, 23.23], [6.8, 0.78, 23.38], [0.0, 6.52, 23.61], [5.57, 7.48, 23.69], [0.91, 5.17, 23.74], [-1.56, 6.14, 23.94], [2.55, 8.31, 24.22], [3.81, 2.14, 24.3], [0.57, 7.64, 24.66], [1.82, 1.47, 24.74], [5.93, 3.64, 25.02], [3.46, 4.61, 25.22], [7.56, 2.31, 25.27], [4.38, 3.26, 25.35], [0.08, 0.61, 25.58], [0.99, 4.37, 25.73], [3.88, 6.43, 26.28], [6.71, 5.23, 26.22], [0.88, 7.25, 26.74], [4.29, 2.61, 26.84], [-2.45, 8.38, 27.09], [5.63, 0.95, 27.15], [-1.53, 7.04, 27.16], [4.75, 8.01, 27.5], [2.56, 1.73, 27.62], [1.47, 4.01, 27.83], [0.63, 1.09, 28.16], [-0.51, 3.36, 28.19], [3.35, 5.75, 28.68], [0.79, 6.38, 28.77], [4.89, 4.31, 28.54], [1.87, 5.15, 28.94], [6.35, 2.74, 28.77], [-1.6, 5.9, 29.11], [1.6, 8.11, 29.52], [4.66, 7.26, 29.85], [1.24, 0.17, 30.07], [1.76, 4.52, 30.47], [6.2, 2.2, 30.32], [2.95, 2.54, 30.42], [7.55, 1.35, 30.66], [4.83, 1.34, 30.42], [-0.48, 4.53, 31.18], [6.0, 3.46, 31.33], [3.59, 4.94, 53.44], [-1.4, 7.07, 53.07], [2.63, 0.73, 53.07], [0.8, 3.75, 53.1], [0.71, 7.09, 52.54], [6.18, 6.27, 51.4], [1.23, 8.31, 50.7], [-0.32, 6.23, 50.7], [3.25, 5.18, 50.71], [0.28, 4.14, 50.07], [-0.01, 7.61, 48.87], [0.63, 5.51, 48.17], [2.2, 7.6, 48.17], [2.66, 2.36, 48.18], [2.83, 5.51, 47.47], [-0.63, 4.81, 46.36], [3.14, 6.9, 45.66], [1.58, 4.8, 45.66], [-0.45, 7.94, 45.67], [2.21, 2.71, 44.96], [1.88, 6.2, 43.84], [2.52, 4.1, 43.14], [4.09, 6.19, 43.15], [-1.07, 5.14, 43.15], [-0.9, 8.29, 42.44], [1.26, 3.4, 41.33], [5.03, 5.49, 40.63], [3.47, 3.39, 40.63], [1.44, 6.53, 40.64], [-1.52, 5.49, 39.93], [3.77, 4.79, 38.81], [-1.21, 6.89, 38.11], [2.85, 0.59, 38.12], [0.82, 3.73, 38.12], [0.97, 6.92, 37.42], [6.35, 6.11, 36.33], [1.28, 8.29, 35.59], [-0.23, 6.18, 35.53], [3.47, 5.12, 35.48], [0.38, 4.02, 34.96], [0.28, 7.47, 33.72], [0.82, 5.36, 33.15], [2.36, 7.42, 33.2], [6.57, 6.67, 31.6], [2.83, 5.33, 32.55], [0.46, 0.75, 53.44], [4.22, 2.88, 53.07], [5.75, 4.92, 53.07], [3.93, 7.94, 53.1], [6.33, 2.89, 52.54], [3.05, 2.07, 51.4], [6.86, 4.12, 50.7], [5.31, 2.04, 50.7], [0.13, 0.99, 50.71], [3.41, 8.33, 50.07], [5.62, 3.42, 48.87], [6.26, 1.32, 48.17], [-0.93, 3.41, 48.17], [5.79, 6.55, 48.18], [-0.29, 1.31, 47.47], [5.0, 0.62, 46.36], [0.02, 2.71, 45.66], [7.2, 0.61, 45.66], [5.17, 3.75, 45.67], [5.34, 6.9, 44.96], [7.51, 2.01, 43.84], [5.65, 8.29, 43.14], [0.96, 2.0, 43.15], [4.56, 0.95, 43.15], [4.72, 4.1, 42.44], [4.39, 7.59, 41.33], [1.91, 1.3, 40.63], [-2.16, 7.58, 40.63], [7.06, 2.34, 40.64], [4.11, 1.3, 39.93], [0.65, 0.6, 38.81], [4.41, 2.69, 38.11], [5.98, 4.78, 38.12], [3.95, 7.93, 38.12], [6.6, 2.67, 37.39], [3.2, 2.02, 36.26], [7.0, 4.07, 35.67], [5.35, 1.97, 35.66], [0.24, 0.83, 35.64], [3.46, 8.29, 34.97], [5.79, 3.25, 33.5], [6.38, 1.22, 33.26], [-0.76, 3.28, 33.23], [2.71, 2.38, 33.09], [-0.28, 1.24, 32.64]], "largest_force_eV_per_A": 0.047}, "notes_on_the_results": {"warnings": ["The joined cell has rearranged, moving an atom of Se in Bi₂O₂Se by 1.7 Å, and another search could end elsewhere.", "The calculated cell of Ag₄SiO₄ differs in shape from its measured one by over 5%, so the fit and the strains may not be the real crystal's.", "The comparison with measurements had no search of the whole zone, and took every spin–orbit shift from r²SCAN, so it doesn't test how the edges of Bi₂O₂Se are found here."]}, "run_times": ["structure search with the learned potential PET-MAD and D3 (216 atoms): 532 s on 16 vCPUs (AMD EPYC).", "r²SCAN+rVV10 potentials and edges of a bulk crystal in our DFT code, 2 runs (5 to 18 atoms): 5 to 8 s each on 16 vCPUs (AMD EPYC).", "HSE06 band edges of a bulk crystal in our DFT code, 2 runs (5 to 18 atoms): 6 to 10 s each on 16 vCPUs (AMD EPYC).", "r²SCAN+rVV10 relaxation of a slab in our DFT code, 3 runs (90 to 216 atoms): 102 to 802 s each on 16 vCPUs (AMD EPYC, Intel Xeon).", "r²SCAN+rVV10 single point of a slab in our DFT code (216 atoms): 791 s on 60 vCPUs (AMD EPYC).", "r²SCAN+rVV10 single point of a slab in our DFT code, 2 runs (90 to 126 atoms): 112 to 200 s each on 16 vCPUs (AMD EPYC).", "HSE06 band edges of Ag₄SiO₄, at listed points and over the zone, in our DFT code (18 atoms): 16 s on 16 vCPUs (AMD EPYC).", "HSE06 band edges of Bi₂O₂Se, at listed points and over the zone, in our DFT code (5 atoms): 14 s on 16 vCPUs (AMD EPYC).", "HSE06 band edges of Bi₂O₂Se over the zone, without and with spin–orbit coupling, each started from r²SCAN, in our DFT code (5 atoms): 34 s on 16 vCPUs (Intel Xeon)."]}